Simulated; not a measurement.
{"formula": "Al", "space_group": "Fm-3m", "property": "the elastic constants, and the bulk, shear and Young's moduli", "method": {"name": "small strains, starting from the crystal as relaxed in revTPSS", "program": "VASP 6.6.1", "run_in": "revTPSS", "as_run": ["VASP strained the relaxed crystal, in revTPSS."], "in_general": "The cell is strained slightly along each independent direction, its atoms are relaxed, and the elastic constants are read from the stresses, in the ground state's own method and magnetic order. The moduli are Hill's means for a dense polycrystal at 0 K. They say how a perfect crystal gives at first, and nothing of when it yields or breaks. Our DFT code, VASP or ABINIT gives the forces and stresses, and our own scripts fit the constants to them. Outside our DFT code they also relax the atoms, and they correct VASP's stress for its cutoff."}, "notes": ["VASP strained the relaxed crystal, in revTPSS."], "values": {"bulk_modulus_in_GPa": 87, "shear_modulus_in_GPa": 37, "Young's_modulus_in_GPa": 96}, "structure": {"cell": {"a": 4.006}, "sites": [["Al", "4a", 0, 0, 0]], "relaxed_in": "revTPSS", "starting_structure": "a measured one from the Crystallography Open Database"}, "notes_on_the_results": {"notes": ["Elastic constants in GPa (atoms relaxed under strains of about 2%): C₁₁ = 128, C₁₂ = 66.9, C₄₄ = 41.0.", "A polycrystal, by Hill's mean: bulk modulus 87.4 GPa, shear modulus 36.5 GPa, Young's modulus 96.2 GPa, Poisson's ratio 0.32."]}, "run_times": {"this_calculation": ["The learned potential PET-OMat, finite-difference Hessian to precondition DFT's relaxation, 2 runs (1 atom): 1 s each on 4 vCPUs (Intel Xeon).", "VASP, revTPSS relaxation in a fixed cell for the elastic constants, 2 runs (1 atom, 29×29×29 k-mesh, 1 step): 67 to 81 s each on 16 vCPUs (Intel Xeon).", "Together these used 40 vCPU-minutes."]}}